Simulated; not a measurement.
{"formula": "CaSnN2", "space_group": "I-42d", "property": "effective masses", "method": {"name": "r²SCAN without spin–orbit coupling or phonons, as the bare bands' conductivity masses, averaged over each edge's carriers at 300 K", "program": "The DFT code and BoltzTraP2 26.3.1", "known_error": "In our tests against HSE06 with spin–orbit coupling, r²SCAN's mean masses were 8% off for the electrons of 12 semiconductors and 13% off for the holes of nine, which were mostly too light."}, "notes": ["A carrier's mass is the harmonic mean over directions.", "The distance to the next band is the least at one k-point, among the states within 0.1 eV of the edge.", "The remaining notes are on the crystal's structure and ground state.", "The gap in r²SCAN is typically 20 to 30% too narrow, by our tests."], "values": {"electron_mass_mₑ": 0.28, "electron_masses_by_direction_mₑ": {"in the ab plane": 0.32, "along c": 0.23}, "electron_density_of_states_mass_mₑ": 0.28, "effective_density_of_conduction_states_at_300_K_per_cm3": 3.6e+18, "conduction_bottom_at": "Γ", "distance_to_the_next_conduction_band_eV": 2.83, "hole_mass_mₑ": 1.2, "hole_masses_by_direction_mₑ": {"in the ab plane": 3.3, "along c": 0.51}, "hole_density_of_states_mass_mₑ": 2.0, "effective_density_of_valence_states_at_300_K_per_cm3": 7.3e+19, "valence_top_at": "Γ", "distance_to_the_next_valence_band_eV": 0.47}, "structure": {"cell": {"a": 5.647, "c": 7.919}, "sites": [["Ca", "4a", 0, 0, 0], ["Sn", "4b", 0, 0, 0.5], ["N", "8d", 0.2964, 0.25, 0.125]], "relaxed_in": "r²SCAN", "starting_structure": "a calculated one from the Alexandria database"}, "ground_state": {"method": "r²SCAN", "program": "dft", "energy_above_hull_meV_per_atom": 48, "magnetic_order": "none"}, "notes_on_the_results": {"notes": ["The remaining notes are on the crystal's structure and ground state.", "The crystal lies 48 meV per atom above another structure of this formula, one from Alexandria in space group R-3m."]}, "run_times": {"this_property": ["r²SCAN single point with band energies, 4 runs (8 atoms, 75 k-points): from 9 s (bands at 44 k-points) to 23 s (bands at 143 k-points) on 4 vCPUs (Intel Xeon), summing to 61 s.", "r²SCAN single point with band energies, 2 runs (8 atoms, 75 k-points, bands at 320 k-points): 8 to 13 s each on 16 vCPUs (AMD EPYC).", "BoltzTraP2, band interpolation and Boltzmann transport (8 atoms, 3 bands, 323 irreducible k-points): 14 s on 4 vCPUs (Intel Xeon).", "Together these used 11 vCPU-minutes."]}}